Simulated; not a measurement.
{"formula": "Cs2Nb4O11", "space_group": "Imma", "property": "effective masses", "method": {"name": "r²SCAN without spin–orbit coupling or phonons, as the bare bands' conductivity masses, averaged over each edge's carriers at 300 K", "program": "The DFT code and BoltzTraP2 26.3.1"}, "notes": ["A carrier's mass is the harmonic mean over directions.", "The distance to the next band is the least at one k-point, among the states within 0.1 eV of the edge.", "Values are capped at 50 mₑ. A heavier mass is only rough, and the interpolation's noise can make it far too light.", "Coordinates of k are in the reciprocal axes of the conventional cell.", "The remaining notes are on the crystal's structure and ground state.", "In a wide-gap oxide of Ti, V, Nb, Ta, Mo or W, the gap in r²SCAN is typically 0 to 15% below the measured edge of absorption, by our tests."], "caution": "Some of these results are doubtful; see the notes after them.", "values": {"electron_mass_mₑ": 3.3, "electron_masses_by_direction_mₑ": {"along c": 1.7, "along a": 3.3, "along b": "over 50"}, "electron_density_of_states_mass_mₑ": 3.5, "effective_density_of_conduction_states_at_300_K_per_cm3": 1.6e+20, "conduction_bottom_at": "Γ", "distance_to_the_next_conduction_band_eV": 0.0, "hole_mass_mₑ": 9.1, "hole_masses_by_direction_mₑ": {"along a": 3.4, "along c": 30, "along b": "over 50"}, "hole_density_of_states_mass_mₑ": 12, "effective_density_of_valence_states_at_300_K_per_cm3": 1.1e+21, "valence_top_at": "near k = (0.5, 0.17, 0)", "distance_to_the_next_valence_band_eV": 0.0}, "structure": {"cell": {"a": 7.456, "b": 29.029, "c": 10.566}, "sites": [["Cs", "8h", 0, 0.0576, 0.3756], ["Cs", "8h", 0, 0.1741, 0.6048], ["Nb", "4a", 0, 0, 0], ["Nb", "4e", 0, 0.25, 0.0199], ["Nb", "8g", 0.25, 0.1884, 0.25], ["Nb", "8g", 0.25, 0.5616, 0.25], ["Nb", "8h", 0, 0.1247, 0.9889], ["O", "8h", 0, 0.065, 0.6897], ["O", "8h", 0, 0.0655, 0.0623], ["O", "8h", 0, 0.197, 0.2999], ["O", "8h", 0, 0.198, 0.9221], ["O", "8i", 0.2024, 0.25, 0.126], ["O", "16j", 0.1861, 0.0163, 0.8762], ["O", "16j", 0.1858, 0.1131, 0.8738], ["O", "16j", 0.1889, 0.1497, 0.1174]], "relaxed_in": "r²SCAN", "starting_structure": "a calculated one from the Materials Cloud three-dimensional crystals database, as copied in the data set Massive Atomic Diversity"}, "ground_state": {"method": "r²SCAN", "program": "dft", "energy_above_hull_meV_per_atom": 0, "magnetic_order": "none"}, "notes_on_the_results": {"notes": ["Electrons, whose edge lies at Γ: 1.68 mₑ along c, 3.29 along a and 110 along b, with a harmonic mean of 3.31. Their density-of-states mass, with all bands and valleys, is 3.49 mₑ. At the edge's own wavevector, the next band lies 0.09 eV higher. Among the states within 0.1 eV of the edge, that vertical distance falls to zero.", "Holes, whose edge lies at a point near k = (0.5, 0.17, 0): 3.43 mₑ along a, 30.5 along c and 170 along b, with a harmonic mean of 9.10. Their density-of-states mass, with all bands and valleys, is 12.3 mₑ. At the edge's own wavevector, the next band lies 0.01 eV lower. Among the states within 0.1 eV of the edge, that vertical distance falls to zero."], "on_the_method": {"known_error": "We have no test on bands as narrow as its electrons' and holes', whose masses depend strongly on the functional, and whose real carriers often hop as small polarons."}}, "run_times": {"this_property": ["r²SCAN single point with band energies, 6 runs (68 atoms, 9 k-points): from 9 s (bands at 1 k-point) to 5.3 min (bands at 320 k-points) on 16 vCPUs (AMD EPYC), summing to 14 min.", "BoltzTraP2, band interpolation and Boltzmann transport (68 atoms, 30 bands, 330 irreducible k-points): 6 s on 4 vCPUs (AMD EPYC).", "Together these used 3.7 vCPU-hours."]}}